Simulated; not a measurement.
{"formula": "FeCO3", "space_group": "R-3c", "property": "the electronic and static permittivities, Born charges and optical vibrations at Γ", "method": {"name": "the dielectric response, starting from the crystal as relaxed in PBEsol", "program": "our DFT code", "as_run": ["Our DFT code calculated the response to a field and the vibrations at Γ by perturbation theory in PBEsol, for the relaxed crystal, in its magnetic order and averaged over that order's domains."], "in_general": "Perturbation theory gives the electronic permittivity and, except in most magnets, the Born charges. Where it can't take the ground state's functional, another stands in. Harmonic vibrations give the ions' part. Against measurements, r²SCAN's electronic permittivity was typically 5% off (HSE06's 2%), at worst 31% high or 66% low, and the top frequency 3%. Across 120 crystals, r²SCAN's static permittivity was typically 4% off below 20, and 21% above. Our DFT code gives the electrons' response and force constants. A repeat uses VASP. Our own scripts take slopes where runs give only forces or Berry phases, impose symmetry and sum rules, find the modes, and apply Gonze and Lee's formulas.", "caveats": ["In our tests r²SCAN's ε∞ was 7% above measurement in GaAs, but 29% in Cu₂O, whose band edge has d states."]}, "notes": ["Our DFT code calculated the response to a field and the vibrations at Γ by perturbation theory in PBEsol, for the relaxed crystal, in its magnetic order and averaged over that order's domains."], "caution": "Some of these results are doubtful; see the notes after them.", "structure": {"cell": {"a": 4.663, "c": 14.964}, "sites": [["Fe", "6b", 0, 0, 0], ["C", "6a", 0, 0, 0.25], ["O", "18e", 0.2769, 0, 0.25]], "relaxed_in": "PBEsol", "starting_structure": "a measured one from the Crystallography Open Database"}, "values": {"electronic_permittivity": null, "static_permittivity": null, "refractive_index": null, "birefringence": null, "lowest_optical_vibration_at_Γ_in_cm⁻¹": null, "highest_vibration_at_Γ_without_the_longitudinal_shift_in_cm⁻¹": null, "highest_vibration_at_Γ_with_the_longitudinal_shift_in_cm⁻¹": null}, "notes_on_the_results": {"notes": ["This tool's values are printed only as calculated, and are too unsure to count as results. In PBEsol the least direct gap is only 0.11 eV, under our limit of 0.3 eV, below which the response to a field may not be converged.", "Electronic permittivity ε∞, with the ions held: 25.31 in the plane of a and b and 33.77 along c, with a mean of 28.13. Well below the gap and above the vibrations, the mean gives a refractive index of 5.303, and the birefringence is 0.780, with the higher index for a field along c. In PBEsol, whose gaps are usually too narrow, the least direct gap is only 0.11 eV, so the index and the figures that follow from it may be too large. In our tests r²SCAN's ε∞ was 7% above measurement in GaAs, but 29% in Cu₂O, whose band edge has d states.", "Born charges in e, as means over directions: Fe +2.60 (principal values +2.01, +2.90 and +2.90), C +2.44 (principal values +0.30, +3.51 and +3.51), O −1.68 (principal values −3.00, −1.39 and −0.65).", "Static permittivity, with the ions free and the cell held: 31.4 in the plane of a and b and 37.3 along c, with a mean of 33.4. Of the 5.28 that the ions add to the mean, 2.30 comes from the vibration at 302 cm⁻¹ (kinetic energy 60% O and 34% Fe), 1.04 from that at 182 cm⁻¹ (54% O and 40% Fe) and 1.00 from that at 210 cm⁻¹ (60% O and 39% Fe). The polar vibrations' mean frequency, weighted by what each adds and taken over inverse squares, is 253 cm⁻¹.", "Optical vibrations at Γ, without the longitudinal shift, run from 179 to 1368 cm⁻¹, and number 27. The lowest one's kinetic energy is 79% Fe and 20% O, and the highest one's 74% C and 26% O. With the field that a long polar wave brings, the highest frequency in any direction is 1396 cm⁻¹."], "on_the_method": {"caveats": ["This tool's values are printed only as calculated, and are too unsure to count as results.", "In PBEsol, whose gaps are usually too narrow, the least direct gap is only 0.11 eV, so the index and the figures that follow from it may be too large."]}}, "run_times": {"this_calculation": ["Our DFT code, PBEsol DFPT Γ-point phonons, permittivity and Born charges with their ground state (20 atoms, 210 k-points, 1,120-point k-mesh for the field's response in a reduced basis, spin-polarised): 27 min on 16 vCPUs (Intel Xeon)."]}}